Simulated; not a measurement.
{"formula": "Th3CmO8", "space_group": "R-3m", "property": "relaxed structure and formation energy", "method": {"name": "r²SCAN", "program": "dft", "known_error": "On compounds of Pa to Cm in our tests, with or without rVV10, it missed over 50 measured formation enthalpies by 0.07 to 0.08 eV per atom and 147 volumes by 2.2% on average."}, "notes": ["DFT took every step of the relaxation. No distortion of lower symmetry was looked for, except any that an order of spins or orbitals brings, so the crystal may be unstable against one.", "The values with spin–orbit coupling rest on a further run, with no atom moved and the spins started along c. All the others leave it out. With Pa to Cm we haven't tested the coupling's effect on the formation energy against measurement, and it can differ much between functionals and between programs.", "The hull is built from a list of measured and predicted phases of these elements, in the same method. Most of those were relaxed by a learned potential and then loosely by DFT, which in a few left the potential's cell as it was.", "In our tests the cohesive energies of Th to Cm missed by up to 1 eV per atom.", "The density takes Cm's mass number as 247.", "The states at the Fermi level are averaged over about 0.1 eV.", "A label such as Th1 counts that element's sites, in the structure's order.", "The formation energy is relative to fcc Th, antiferromagnetic distorted double hcp Cm and O₂ molecules.", "Nearly all the compounds of Cm from which the hull is built are copies of like elements' compounds, so a missing competing phase is likelier than usual.", "A partly filled 5f shell has several states in r²SCAN, and a calculation can end in one that is up to 0.1 eV per atom above the lowest, with another gap and another ranking of the magnetic orders.", "The moments on curium are the spins alone, without the orbital moment, which opposes the spin and is usually as large or larger. The real moments on curium, and their order, may be quite different, or they may vanish.", "r²SCAN can choose the wrong magnetic order in a metal."], "caution": "Some of these results are doubtful; see the notes after them.", "structure": {"cell": {"a": 3.932, "c": 38.493}, "sites": [["Th", "3a", 0, 0, 0], ["Th", "6c", 0, 0, 0.2486], ["Cm", "3b", 0, 0, 0.5], ["O", "6c", 0, 0, 0.0634], ["O", "6c", 0, 0, 0.1857], ["O", "6c", 0, 0, 0.3121], ["O", "6c", 0, 0, 0.439]], "relaxed_in": "r²SCAN", "before_relaxation": {"source": "a guess, made by putting other elements into another crystal's structure, with its cell estimated from like compounds, by learned potentials and a fit to DFT's volumes", "space_group": "R-3m", "cell": {"a": 3.935, "c": 38.455}, "sites": [["Th", "3a", 0, 0, 0], ["Th", "6c", 0, 0, 0.2487], ["Cm", "3b", 0, 0, 0.5], ["O", "6c", 0, 0, 0.0634], ["O", "6c", 0, 0, 0.1863], ["O", "6c", 0, 0, 0.3121], ["O", "6c", 0, 0, 0.4391]]}}, "values": {"formation_energy_eV_per_atom": -3.89, "energy_above_hull_meV_per_atom": 13, "cohesive_energy_eV_per_atom": 7.58, "band_gap_eV": 0.0, "states_at_fermi_level_per_eV_per_atom": 0.15, "unenhanced_sommerfeld_coefficient_mJ_per_K2_per_mol_of_atoms": 0.34, "density_g_per_cm3": 10.35, "volume_Å3_per_atom": 14.32, "magnetic_order": "ferromagnetic", "kind_of_order_is_decided_in_this_method": false, "net_moment_μB_per_formula_unit": 6.0, "formation_energy_with_spin_orbit_eV_per_atom": -3.901, "band_gap_with_spin_orbit_eV": 0.0, "states_at_fermi_level_with_spin_orbit_per_eV_per_atom": 0.14, "dimensions_of_bonding": 3, "is_polar": false, "nearest_neighbours_Å": {"Cm–O": 2.35, "Th–O": 2.41}, "neighbours": {"Th1 and Th2": "8 O at 2.41 to 2.44 Å [ThO₈ cube]", "Cm": "8 O (2 at 2.35 and 6 at 2.39 Å) [CmO₈ cube]", "O1 and O3": "4 Th at 2.41 to 2.44 Å", "O2": "3 Cm at 2.39 Å and 1 Th at 2.42 Å", "O4": "1 Cm at 2.35 Å and 3 Th at 2.41 Å"}, "shortest_distances_of_other_pairs_Å": {"Th–Cm": 3.89, "Th–Th": 3.93, "Cm–Cm": 3.93}, "lowest_mixture_of_other_formulas": [{"formula": "ThO2", "space_group": "Fm-3m", "share_of_atoms": 0.75, "formation_energy_eV_per_atom": -4.194, "structure_is_from": "the Materials Project"}, {"formula": "CmO2", "space_group": "Fm-3m", "share_of_atoms": 0.25, "formation_energy_eV_per_atom": -3.026}], "energy_above_that_mixture_meV_per_atom": 13}, "notes_on_the_results": {"notes": ["Through its 8 O, Th1 shares edges with 12 Th. Through its 8 O, Th2 shares edges with 9 Th and 3 Cm. Through its 8 O, Cm shares edges with 6 Th and 6 Cm.", "Another structure of this formula, one built by analogy with a form of CeTh₃O₈, in space group Cmmm, lies 2 meV per atom above the crystal, which counts as a tie, and has nearly the same volume.", "The relaxed crystal is itself among the listed phases, one built by analogy with a form of CeTh₃O₈.", "Thorium and curium have no stable isotopes, so this crystal is radioactive.", "The magnetic order is undecided, since the lowest states are too close to rank with confidence.", "Its Fermi level lies about 0.9 eV below a gap of about 2.2 eV, with 1 hole between them for every 12 atoms. r²SCAN puts the filled 5f levels of curium too high and the empty ones too low, which can close a gap, and then makes its magnetic order unreliable. Such salts are usually insulators, so the real crystal may well have a gap."]}, "run_times": {"relaxation_and_ground_state": ["r²SCAN single point, 4 runs (12 atoms, spin-polarised): from 34 s (64 k-points) to 64 s (200 k-points, light settings) on 4 vCPUs (Intel Xeon), summing to 3.5 min.", "r²SCAN single point, 12 runs (spin-polarised): from 11 s (24 atoms, 100 k-points, light settings) to 34 min (48 atoms, 400 k-points) on 16 vCPUs, summing to 57 min.", "r²SCAN relaxation, 3 runs (spin-polarised, 7 steps): from 31 s (12 atoms, 256 k-points) to 5.7 min (48 atoms, 36 k-points) on 16 vCPUs, summing to 9.1 min.", "r²SCAN single point with band energies, 3 runs (12 atoms, 1,600 k-points, spin-polarised): from 27 s (bands at 44 k-points) to 2.6 min (bands at 140 k-points) on 16 vCPUs, summing to 3.6 min.", "r²SCAN single point with density of states (12 atoms, 121 k-points, 968-point k-mesh for the density of states, spin-polarised): 9 s on 16 vCPUs (AMD EPYC).", "r²SCAN+SOC single point with density of states (12 atoms, 121 k-points, 968-point k-mesh for the density of states): 2.2 min on 16 vCPUs (Intel Xeon).", "Together these used 19 vCPU-hours."]}}